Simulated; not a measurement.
{"material": "amorphous Al₆₁Hf₂₇Ti₁₂ oxide", "family": "amorphous high-κ oxides", "design": {"base": "Al", "second": "Ti", "second_percent": 12, "third": "Hf", "third_percent": 27, "fourth": null, "fourth_percent": 0, "nitrogen": 0}, "nominal_atomic_percent": {"Al": 22.63, "Hf": 10.02, "O": 62.89, "Ti": 4.45}, "method": "One cell of this glass, which learned potentials quenched from the melt and DFT then relaxed. One cell's values scatter about the glass's. Springs kept the hot anions from pairing. So fast a quench leaves more disorder than a real glass has, and the composition may really crystallise or unmix. VASP then calculated the cells in r²SCAN+rVV10 at one k-point, without spin. A cell counts as relaxed if no force is over 0.15 eV/Å. A learned potential proposes how the ions follow a strain or a field, and directions in which it slides are pinned. That can leave one cell's modulus a fifth too high. The moduli are Voigt's averages, an upper bound. Neighbours are counted within 1.32 times the cation's usual distance to its three nearest anions, and their means are over the cations. The mean bond length averages each kind of bond's median. The formation energy is from the elements' crystals and molecules, whose runs had their own cutoff and k-meshes, with no correction. The electrons' responses are plain r²SCAN's. The spectrum is of independent electrons on a finer mesh, with the empty bands raised by HSE06's shift. Tauc's line is fitted where α is 30,000 to 200,000 per cm, and no gap is given where it ends well below the cells' lowest transitions. The index is at 633 nm, from ε∞ in a finite field, with that spectrum's dispersion.", "check_against_measurements": {"summary": "Against measurements on dense films and bulk glasses of oxides and oxynitrides, this method's mean error, and its root-mean-square error in a change, were: density 1% low and 5% (45 cases); Young's modulus 18% low and 21% (29 cases); index 1% high and 3% (34 cases); dielectric constant κ 3% low and 37% (76 cases); Tauc gap 13% low and 23% (31 cases, and 1 with no value). Over amorphous materials of all sorts, they were 1% high and 2% for 50 bond lengths, and 1% high and 13% for 53 coordination numbers. No formation energy or thermal conductivity was compared.", "properties": {"density": {"bar": "met", "least_change_taken_as_resolved": "12%"}, "Young's modulus": {"bar": "missed, with an error in a change of 21% (23% among films), against a bar of 11% and 64% for predicting no change", "least_change_taken_as_resolved": "26%"}, "refractive index": {"bar": "missed, with an error in a change of 4.1% among films, against a bar of 3.5% and 19% for predicting no change", "least_change_taken_as_resolved": "7%"}, "dielectric constant κ": {"bar": "missed, with an error in a change of 37% (45% among films), against a bar of 15% and 90% for predicting no change", "least_change_taken_as_resolved": "57%"}, "Tauc gap": {"bar": "missed, with an error in a change of 23%, against a bar of 9% and 39% for predicting no change", "least_change_taken_as_resolved": "26%"}, "mean bond length": {"bar": "missed, with an error in a change of 2.7% among films, against a bar of 2% and 22% for predicting no change", "least_change_taken_as_resolved": "4%"}, "mean coordination number": {"bar": "missed, with an error in a change of 13% (15% among films), against a bar of 10% and 69% for predicting no change", "least_change_taken_as_resolved": "17%"}}}, "atoms_in_the_cell": {"Al": 22, "Hf": 10, "O": 63, "Ti": 5}, "density_g_per_cm3": 5.356, "youngs_modulus_gpa": 147.145, "mean_coordination": 5.297, "mean_bond_length_angstrom": 1.935, "formation_energy_ev_per_atom": -3.379, "static_dielectric_constant": 12.715, "refractive_index": 1.903, "tauc_gap_ev": 4.656, "bulk_modulus_gpa": 127.865, "shear_modulus_gpa": 56.239, "electronic_dielectric_constant": 3.527, "hse06_gap_between_levels_at_gamma_ev": 4.278, "failures": [], "structure_from_the_learned_potential": {"cubic_cell_side_angstrom": 10.416, "positions_angstrom": {"Al": [[0.182, 1.87, 6.496], [1.486, 1.236, 2.187], [4.006, 6.712, 7.891], [9.625, 4.462, 7.23], [5.048, 7.729, 5.44], [10.123, 5.387, 9.83], [10.345, 8.928, 1.865], [1.043, 3.955, 3.297], [2.037, 4.6, 6.403], [7.92, 7.397, 0.691], [8.683, 2.432, 10.227], [1.362, 3.444, 0.249], [7.542, 4.968, 1.781], [8.101, 1.319, 7.479], [6.143, 1.045, 9.243], [9.297, 1.472, 3.342], [0.742, 10.037, 4.285], [4.228, 9.716, 2.705], [7.662, 2.871, 5.395], [5.814, 0.175, 5.308], [2.72, 6.347, 0.423], [7.922, 10.163, 0.915]], "Hf": [[4.916, 6.738, 2.45], [0.159, 9.806, 9.111], [7.272, 8.489, 7.714], [1.993, 6.948, 3.774], [6.46, 2.01, 2.307], [2.619, 9.752, 7.051], [0.163, 7.393, 6.695], [3.274, 1.148, 10.183], [5.091, 4.696, 4.82], [3.133, 1.942, 5.12]], "O": [[7.926, 2.679, 3.738], [9.803, 0.805, 7.716], [2.14, 0.774, 3.822], [1.33, 5.321, 0.152], [2.107, 0.174, 8.881], [2.79, 3.163, 9.65], [4.682, 1.903, 8.739], [2.251, 3.468, 2.006], [5.116, 8.623, 1.533], [4.677, 2.411, 1.192], [7.978, 0.651, 2.468], [6.539, 6.46, 1.226], [3.791, 3.581, 6.355], [7.47, 6.788, 6.593], [6.98, 0.012, 8.052], [6.286, 8.979, 5.841], [1.806, 3.57, 4.823], [1.693, 6.27, 5.756], [6.981, 1.353, 5.94], [0.46, 8.682, 0.263], [10.351, 5.904, 8.157], [0.804, 5.63, 3.098], [9.35, 7.89, 5.1], [0.111, 2.594, 2.737], [7.518, 2.228, 8.901], [0.061, 0.16, 2.538], [4.099, 5.298, 0.985], [8.945, 2.813, 6.564], [6.744, 4.255, 5.912], [0.759, 3.555, 7.132], [10.07, 3.556, 10.0], [4.058, 8.311, 3.949], [2.879, 7.266, 1.905], [6.498, 0.783, 0.562], [8.839, 5.956, 0.43], [5.951, 4.409, 2.71], [7.2, 8.656, 10.039], [1.311, 8.446, 8.005], [4.851, 6.073, 6.34], [9.153, 0.617, 10.359], [8.609, 8.646, 1.701], [5.434, 0.368, 3.525], [7.718, 3.273, 1.107], [10.029, 0.937, 4.93], [3.892, 8.204, 6.859], [4.532, 2.882, 3.893], [4.721, 9.95, 9.528], [9.226, 8.543, 8.012], [1.369, 1.641, 0.487], [9.499, 5.396, 5.734], [6.024, 6.626, 4.232], [5.833, 7.215, 8.506], [8.364, 5.672, 3.172], [4.205, 0.438, 5.996], [5.381, 4.637, 8.707], [2.89, 5.277, 7.929], [8.136, 4.748, 8.245], [3.111, 0.182, 1.613], [3.648, 5.494, 3.648], [1.363, 9.059, 5.627], [3.617, 7.303, 9.62], [1.835, 1.218, 6.484], [0.836, 8.476, 3.269]], "Ti": [[4.086, 3.836, 2.081], [5.183, 8.36, 10.084], [8.332, 6.44, 4.794], [3.979, 3.667, 8.309], [6.68, 5.381, 7.558]]}}, "structure_relaxed_by_dft": {"cubic_cell_side_angstrom": 10.398, "positions_angstrom": {"Al": [[0.192, 1.861, 6.48], [1.476, 1.242, 2.181], [4.005, 6.693, 7.886], [9.612, 4.447, 7.199], [5.048, 7.704, 5.441], [10.099, 5.374, 9.803], [10.317, 8.912, 1.866], [1.034, 3.954, 3.29], [2.045, 4.58, 6.384], [7.908, 7.383, 0.689], [8.656, 2.43, 10.216], [1.352, 3.443, 0.249], [7.522, 4.962, 1.751], [8.094, 1.317, 7.466], [6.129, 1.032, 9.224], [9.268, 1.467, 3.334], [0.743, 10.014, 4.282], [4.207, 9.687, 2.705], [7.655, 2.867, 5.388], [5.826, 0.162, 5.296], [2.691, 6.371, 0.434], [7.891, 10.142, 0.918]], "Hf": [[4.909, 6.722, 2.447], [0.173, 9.808, 9.113], [7.271, 8.471, 7.699], [1.993, 6.952, 3.798], [6.422, 1.996, 2.317], [2.635, 9.744, 7.044], [0.172, 7.404, 6.7], [3.275, 1.151, 10.171], [5.086, 4.684, 4.812], [3.151, 1.931, 5.103]], "O": [[7.892, 2.685, 3.725], [9.795, 0.8, 7.708], [2.146, 0.762, 3.807], [1.322, 5.321, 0.148], [2.107, 0.188, 8.862], [2.776, 3.163, 9.627], [4.681, 1.908, 8.719], [2.235, 3.453, 1.997], [5.115, 8.615, 1.535], [4.657, 2.416, 1.173], [7.945, 0.646, 2.472], [6.513, 6.453, 1.196], [3.793, 3.573, 6.33], [7.466, 6.764, 6.595], [6.973, 0.008, 8.031], [6.292, 8.948, 5.827], [1.822, 3.553, 4.802], [1.682, 6.245, 5.758], [6.99, 1.338, 5.919], [0.469, 8.646, 0.272], [10.328, 5.888, 8.127], [0.811, 5.631, 3.096], [9.332, 7.885, 5.109], [0.091, 2.601, 2.729], [7.499, 2.217, 8.889], [0.053, 0.165, 2.536], [4.065, 5.309, 0.994], [8.935, 2.799, 6.556], [6.718, 4.224, 5.922], [0.766, 3.54, 7.109], [10.047, 3.547, 9.98], [4.05, 8.29, 3.954], [2.874, 7.283, 1.918], [6.463, 0.775, 0.567], [8.806, 5.932, 0.417], [5.915, 4.446, 2.694], [7.192, 8.647, 10.02], [1.326, 8.446, 7.998], [4.868, 6.054, 6.345], [9.128, 0.622, 10.354], [8.582, 8.634, 1.704], [5.417, 0.354, 3.525], [7.689, 3.265, 1.106], [10.013, 0.933, 4.924], [3.892, 8.178, 6.842], [4.568, 2.858, 3.866], [4.708, 9.94, 9.493], [9.226, 8.533, 8.009], [1.362, 1.636, 0.477], [9.448, 5.342, 5.681], [6.013, 6.613, 4.233], [5.823, 7.211, 8.497], [8.335, 5.706, 3.129], [4.224, 0.438, 5.995], [5.368, 4.648, 8.717], [2.893, 5.265, 7.907], [8.128, 4.713, 8.223], [3.108, 0.179, 1.602], [3.633, 5.492, 3.657], [1.39, 9.017, 5.606], [3.614, 7.298, 9.609], [1.841, 1.201, 6.452], [0.819, 8.46, 3.267]], "Ti": [[4.071, 3.84, 2.072], [5.174, 8.351, 10.072], [8.312, 6.431, 4.772], [3.975, 3.663, 8.308], [6.67, 5.362, 7.554]]}}, "run_times": ["melt and quench on the learned potential PET-MAD-S 1.6 (with VASP's single points, to correct its pressure), 6 runs (97 to 102 atoms): 2,924 to 8,528 s each on 4 vCPUs (AMD EPYC, Intel Xeon).", "r²SCAN+rVV10 relaxation in VASP, 6 runs (97 to 102 atoms): 225 to 704 s each on 16 vCPUs (AMD EPYC, Intel Xeon).", "r²SCAN response to a field in VASP, 4 runs (97 to 102 atoms): 725 to 824 s each on 16 vCPUs (AMD EPYC, Intel Xeon).", "r²SCAN+rVV10 force constants in VASP, 4 runs (97 to 102 atoms): 475 to 997 s each on 16 vCPUs (AMD EPYC, Intel Xeon).", "r²SCAN+rVV10 elastic constants in VASP, 6 runs (97 to 102 atoms): 812 to 1,135 s each on 16 vCPUs (AMD EPYC, Intel Xeon).", "HSE06 levels in VASP, 4 runs (97 to 102 atoms): 139 to 303 s each on 16 vCPUs (AMD EPYC, Intel Xeon).", "r²SCAN optical spectrum in VASP, 4 runs (97 to 102 atoms): 448 to 775 s each on 16 vCPUs (AMD EPYC)."]}